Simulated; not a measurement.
{"formula": "K2SbF5", "space_group": "P2_1/c", "property": "Bader charges", "method": {"name": "r²SCAN, with Bader's analysis of the density", "program": "our DFT code", "known_error": "In our tests on over 100 crystals, our DFT code's and VASP's mean charges of an element differed by 0.01 e in the median, and by about 0.3 e at most, in perchlorates, where our DFT code's match a calculation with all the electrons."}, "notes": ["Sites are numbered by element in the order of the structure's list, and are given only where an element's atoms differ by 0.05 e or more.", "A Bader charge is not an oxidation state: in a salt it's usually smaller, and in an alloy it also counts how the atoms share the space.", "Our own script averages the atoms' charges, and gives any maximum of the density on a bond between two like atoms of a non-metal or metalloid to those atoms.", "The values leave out spin–orbit coupling.", "The remaining notes are on the crystal's structure and ground state.", "The gap of a halide in r²SCAN is typically 25 to 35% too narrow, by our tests."], "values": {"mean_charges_e": {"K": 0.9, "Sb": 2.18, "F": -0.8}, "charges_of_unlike_sites_e": {"F1": -0.77, "F2": -0.8, "F3": -0.8, "F4": -0.81, "F5": -0.82}, "mean_basin_volumes_Å3": {"K": 19.5, "Sb": 19.3, "F": 16.0}}, "structure": {"cell": {"a": 7.486, "b": 6.508, "c": 12.551, "beta": 115.46}, "sites": [["K", "4e", 0.0024, 0.2338, 0.3802], ["K", "4e", 0.3562, 0.7475, 0.9582], ["Sb", "4e", 0.3223, 0.2274, 0.2043], ["F", "4e", 0.0406, 0.204, 0.6141], ["F", "4e", 0.2069, 0.0205, 0.2823], ["F", "4e", 0.2429, 0.0091, 0.0725], ["F", "4e", 0.2765, 0.0522, 0.8137], ["F", "4e", 0.326, 0.0724, 0.5706]], "relaxed_in": "r²SCAN", "starting_structure": "a calculated one from the Materials Project"}, "ground_state": {"method": "r²SCAN", "program": "our DFT code", "energy_above_hull_meV_per_atom": 0, "magnetic_order": "none"}, "run_times": {"this_property": ["Our DFT code, r²SCAN single point with Bader charges (32 atoms, 80 k-points): 23 s on 16 vCPUs (AMD EPYC)."]}}